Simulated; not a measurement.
{"formula": "Co3NiP4", "space_group": "Pm", "property": "relaxed structure and formation energy", "method": {"name": "r²SCAN", "program": "dft", "known_error": "On magnetic metals in our tests, it missed measured formation enthalpies by 0.08 eV per atom and volumes by 2% on average. Its competing phases and elements may have used any of our builds. Put on one zero, their energies agreed within 0.13 meV per atom in nine of ten, but about one magnetic run in fifty ended in another state."}, "notes": ["A learned potential took the relaxation's first steps, and DFT finished it. No distortion of lower symmetry was looked for, except any that an order of spins or orbitals brings, so the crystal may be unstable against one.", "The hull is built from a list of measured and predicted phases of these elements, in the same method. Most of those were relaxed by a learned potential and then loosely by DFT, which in a few left the potential's cell as it was.", "In our tests the cohesive energies of 22 transition metals missed by 0.4 eV per atom on average, and a compound carries its elements' errors in proportion.", "The states at the Fermi level are averaged over about 0.1 eV.", "A label such as Co1 counts that element's sites, in the structure's order.", "Our list of phases has no other structure of this formula, so none was compared.", "r²SCAN puts the magnetic metals Cr, Fe and Co too low in energy beside many of their compounds, so one that has been made can seem unstable, most of all where that element is among its competing phases. In our tests, the formation energies of CoSb, Co₂P, Zr₂Co, HfCo₂, FeGe, FeSi and Cr₃Si lay about 0.1 to 0.2 eV per atom above measured ones, but those of Pt's alloys with Cr or Fe (CrPt₃, FePt, FePt₃ and Fe₃Pt) lay about as far below."], "caution": "Some of these results are doubtful; see the notes after them.", "values": {"formation_energy_eV_per_atom": -0.461, "energy_above_hull_meV_per_atom": 51, "cohesive_energy_eV_per_atom": 4.51, "band_gap_eV": 0.0, "states_at_fermi_level_per_eV_per_atom": 0.47, "unenhanced_sommerfeld_coefficient_mJ_per_K2_per_mol_of_atoms": 1.1, "density_g_per_cm3": 6.5, "volume_Å3_per_atom": 11.48, "magnetic_order": "antiferromagnetic", "kind_of_order_is_decided_in_this_method": false, "net_moment_μB_per_formula_unit": 0.0, "dimensions_of_bonding": 3, "is_polar": true, "nearest_neighbours_Å": {"Co–P": 2.17, "Ni–P": 2.22}, "neighbours": {"Co1": "6 P at 2.17 to 2.33 Å and 4 Co (1 at 2.57, 1 at 2.59 and 2 at 2.77 Å) [CoP₆ octahedron, angles 72 to 105°]", "Co2 and Co3": "6 P at 2.20 to 2.36 Å, 2 Co at 2.57 to 2.77 Å and 2 Ni at 2.56 to 2.77 Å [CoP₆ octahedron, angles 71 to 106°]", "Ni": "6 P at 2.22 to 2.37 Å and 4 Co (1 at 2.56, 1 at 2.61 and 2 at 2.77 Å) [NiP₆ octahedron, angles 72 to 105°]", "P1": "4 Co (1 at 2.21, 2 at 2.25 and 1 at 2.31 Å) and 2 Ni at 2.37 Å", "P2": "4 Co (1 at 2.17, 1 at 2.32 and 2 at 2.34 Å) and 2 Ni at 2.29 Å", "P3": "5 Co (1 at 2.20, 2 at 2.25 and 2 at 2.33 Å) and 1 Ni at 2.35 Å", "P4": "1 Ni at 2.22 Å and 5 Co (2 at 2.25, 1 at 2.35 and 2 at 2.36 Å)"}, "shortest_distances_of_other_pairs_Å": {"Ni–Ni": 3.27}, "lowest_mixture_of_other_formulas": [{"formula": "CoP2", "space_group": "P2_1/c", "share_of_atoms": 0.375, "formation_energy_eV_per_atom": -0.519, "structure_is_from": "the Materials Project"}, {"formula": "CoNiP", "space_group": "P-62m", "share_of_atoms": 0.375, "formation_energy_eV_per_atom": -0.51, "structure_is_from": "the Materials Project"}, {"formula": "CoP", "space_group": "Pnma", "share_of_atoms": 0.25, "formation_energy_eV_per_atom": -0.505, "structure_is_from": "the Materials Project"}], "energy_above_that_mixture_meV_per_atom": 51}, "structure": {"cell": {"a": 5.041, "b": 3.272, "c": 5.57, "beta": 90.23}, "sites": [["Co", "1a", 0, 0, 0], ["Co", "1a", 0.4968, 0, 0.9018], ["Co", "1b", 0.0022, 0.5, 0.4002], ["Ni", "1b", 0.4977, 0.5, 0.4999], ["P", "1a", 0.1868, 0, 0.6211], ["P", "1a", 0.6982, 0, 0.278], ["P", "1b", 0.3037, 0.5, 0.1162], ["P", "1b", 0.8074, 0.5, 0.7832]], "relaxed_in": "r²SCAN", "before_relaxation": {"source": "a guess, made by putting other elements into another crystal's structure, and relaxing or resizing it with learned potentials", "space_group": "Pm", "cell": {"a": 5.049, "b": 3.275, "c": 5.526, "beta": 90.24}, "sites": [["Co", "1a", 0, 0, 0], ["Co", "1a", 0.4984, 0, 0.8975], ["Co", "1b", 0.0022, 0.5, 0.3977], ["Ni", "1b", 0.4996, 0.5, 0.5002], ["P", "1a", 0.1865, 0, 0.6183], ["P", "1a", 0.6976, 0, 0.2763], ["P", "1b", 0.3031, 0.5, 0.1124], ["P", "1b", 0.8097, 0.5, 0.7825]]}}, "notes_on_the_results": {"notes": ["Through its 6 P, Co1 shares faces with 2 Co, edges with 6 Co, and corners with 4 Co (Co–P–Co 130°) and 8 Ni. Through its 6 P, Co2 shares faces with 2 Co, edges with 2 Co and 4 Ni, and corners with 12 Co (Co–P–Co 122 to 133°). Through its 6 P, Co3 shares faces with 2 Ni, edges with 6 Co, and corners with 8 Co (Co–P–Co 122 to 133°) and 4 Ni. Through its 6 P, Ni shares faces with 2 Co, edges with 4 Co and 2 Ni, and corners with 12 Co.", "The formation energy is relative to ferromagnetic fcc Co (lower in r²SCAN than its usual form), ferromagnetic fcc Ni and black P (measured enthalpies usually start from red P or else from white P, which lies higher).", "The relaxed crystal is itself among the listed phases, one built by analogy with a form of Fe₃NiP₄.", "The magnetic order is undecided, since the lowest states are too close to rank with confidence. DFT often gives a metal weak moments that the real one lacks, so this one's may not be real."]}, "run_times": {"relaxation_and_ground_state": ["The learned potential PET-OMat, first guess at the structure, which DFT may not use (8 atoms): 10 s on 4 vCPUs (AMD EPYC).", "r²SCAN single point, 2 runs (8 atoms): 16 s (90 k-points, spin-polarised) and 19 s (480 k-points, light settings) on 4 vCPUs.", "r²SCAN single point, 22 runs: from 11 s (8 atoms, 480 k-points, spin-polarised, light settings) to 51 s (16 atoms, 504 k-points, spin-polarised) on 16 vCPUs (AMD EPYC), summing to 10 min.", "r²SCAN relaxation, 4 runs: from 16 s (8 atoms, 1,008 k-points, 4 steps) to 90 s (16 atoms, 504 k-points, spin-polarised, 6 steps) on 16 vCPUs (AMD EPYC), summing to 2.5 min.", "r²SCAN single point with band energies (16 atoms, 504 k-points, bands at 326 k-points, spin-polarised): 91 s on 16 vCPUs (AMD EPYC).", "Together these used 3.8 vCPU-hours."]}}